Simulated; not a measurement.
{"formula": "Ni3TeO6", "space_group": "R3", "property": "the gap and the moments in HISS, a hybrid with two range separations", "method": {"name": "a middle-range hybrid, starting from the crystal as relaxed in r²SCAN+U (U = 2.4 eV on Ni)", "program": "dft", "run_in": "HISS", "in_general": "HISS has exact exchange only at middle range (Lucero et al., 2012). Spin–orbit coupling and zero-point motion are left out. Allowing for those, in our tests it usually beat HSE06 in main-group semiconductors above 1.5 eV (tetrahedral ones mostly within 0.3), copper and silver halides, and wide-gap ionic crystals, though there it stays too narrow. Narrower gaps were too wide, and transition-metal oxides' by up to 3 eV. The DFT code gives the levels and the moments, and our own scripts find the band edges among them.", "caveats": ["The authors of HISS fitted its three parameters partly to the band gaps of a small set of solids, and this crystal may have been among them."]}, "notes": ["The DFT code calculated the crystal as relaxed in r²SCAN+U, with no atom moved and in its magnetic order, in HISS, which has exact exchange only at middle range, on PBE: at most 36%, where two electrons are 0.8 Å apart, and none where they meet or are far apart."], "structure": {"cell": {"a": 5.117, "c": 13.805}, "sites": [["Ni", "3a", 0, 0, 0], ["Ni", "3a", 0, 0, 0.2026], ["Ni", "3a", 0, 0, 0.4933], ["Te", "3a", 0, 0, 0.694], ["O", "9b", 0.0309, 0.6916, 0.7641], ["O", "9b", 0.0406, 0.3706, 0.2694]], "relaxed_in": "r²SCAN+U (U = 2.4 eV on Ni)", "starting_structure": "a measured one from the Crystallography Open Database"}, "values": {"band_gap_by_HISS_in_eV": 4.42, "excess_of_the_least_direct_gap_over_the_band_gap_by_HISS_in_eV": 0.06}, "notes_on_the_results": {"notes": ["Band gap (HISS): 4.42 eV, indirect. The least direct gap is 4.48 eV. That is in the zone of the magnetic cell, which is twice as large as the crystal's primitive cell and folds its bands. r²SCAN+U's own gap is 2.37 eV, and its least direct gap is 2.44 eV.", "Moments in HISS: Ni1 1.72 (1.68 before), Ni2 1.74 (1.70 before), Ni3 1.73 (1.69 before) μB, with a net moment of 0.00 μB per formula unit."]}, "run_times": {"this_calculation": ["HISS single point with band energies (20 atoms, 32 k-points, bands at 1 k-point, spin-polarised): 97 s on 16 vCPUs (AMD EPYC)."]}}